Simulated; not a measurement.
{"material": "Ho on InGaAs₂(001)", "family": "semiconductors under one contact", "design": {"semiconductor": "InGaAs2", "face": "(001)", "contact": "Ho"}, "name": "Ho on InGaAs₂(001)", "semiconductor": "InGaAs2", "semiconductor_face": "(001)", "contact": "Ho", "contact_structure": "hcp", "contact_space_group": "P6_3/mmc", "spin": "none, so any magnetic order is left out", "terminating_element": null, "segregated_element": null, "method": "Periodic cells of alternating semiconductor and contact, each with two interfaces and its own orientation of the contact, which takes the strain. The learned potential PET-MAD chose each cell's endings and arrangement. Our DFT code then relaxed all but the semiconductor's middle in r²SCAN (PAW, 480 eV). A barrier joins r²SCAN's Fermi level to the bulk's HSE06 band edges through the electrostatic potential in that middle, with spin–orbit coupling in the valence edge. It and the interface energy are means of the cell's two interfaces. The interface energy is against the bulk semiconductor and the strained contact, whose strain energy is the learned potential's, at the chemical potentials given, which are in the middle of any range that is left free, and against the pure element for any added atoms. That with no reservoir has each cell at the potentials that favour it least, of those that the two crystals allow with the difference between the two mixed elements held as given. A relaxation has settled once its forces are under 0.12 eV/Å and the next step promises under 0.03 eV, or once they are under 0.35 eV/Å and two steps have gained under 0.03 eV.", "check_against_measurements": {"summary": "The calculated electron barriers were compared with 84 published values, for cleanly laid metals and a few silicides on 16 semiconductors, and their difference between two semiconductors under one contact was 0.42 eV off (root mean square), or 0.38 eV without two partly finished cases. Diamond, SiC, GaN and ZnO were then set aside, as their barriers had been 0.6 to 1.2 eV off in separate checks of changing the contact, and on the other eleven it was 0.30 eV off, against 0.58 eV for predicting none, with barriers that were 0.16 eV too low on average, and nearly 0.4 eV on ZnS, ZnTe and CdTe. The difference between two contacts on one III–V crystal was worse than predicting none, and so was that between two nitrides or other such compounds on Si or Ge. On Ge, counting a later comparison, six of the seven contacts that were calculated under 0.35 eV measure 0.49 to 0.60. The ordered alloys, InAs, GaSb, AlSb, AlP, BP, BAs, BeTe, CdSe, the polar faces of CdS, compound contacts on any of these but Si and Ge, hole barriers, interface energies and the effect of changing the face are unchecked.", "properties": {"electron barrier": {"bar": "missed, with an error in a change of 0.42 eV, against a bar of 0.40 and 1.50 for predicting no change, once two partly finished cases are counted", "least_change_taken_as_resolved": "0.45 eV"}}, "failed": {"a barrier's change between two contacts on one III–V crystal": "an error in a change of 0.22 eV, against a bar of 0.40 and 0.17 for predicting no change", "a barrier's change between two nitrides or other such compounds on Si or Ge": "an error in a change of 0.36 eV, against a bar of 0.40 and 0.26 for predicting no change"}}, "known_limit": "Where our DFT code holds a lanthanide's 4f shell in the core, it uses pslibrary's PAW files with an added f projector. That projector was set by agreement with VASP, so a repeat in VASP isn't wholly independent.", "notes": ["arsenic's chemical potential is against its layers as r²SCAN relaxed them, which lie much further apart than in grey arsenic", "the 4f electrons of Ho are held in the core, as for a trivalent atom", "every interface is clean and at 0 K; the search lets the outer 3 to 4 Å of each crystal mix, which for a reactive metal can take up most or all of the contact, as that may be only 11 Å thick", "the search is short and can miss the lowest arrangement, and the barriers have no image lowering or band bending", "the k-mesh is shifted to leave out the zone's centre, so states at a band's very edge aren't sampled; a negative barrier means that the Fermi level lies in the band, and its size is rough", "VASP supplied the band edges' small steps from the k-mesh to the true extrema, and the spin–orbit shift", "the learned potential was given Y in place of Ho", "the two mixed elements' chemical potentials differ as the energies of formation of InAs and GaAs do, or as nearly as the contact allows", "InGaAs₂ is an ordered crystal, which stands for the alloy with equal parts"], "caution": "Some of these results are doubtful; see the notes after them.", "electron_barrier_eV": -0.49, "hole_barrier_eV": 1.01, "hse06_band_gap_eV": 0.52, "interface_energy_J_per_m2": -3.35, "interface_energy_with_no_reservoir_J_per_m2": -3.14, "values_are": "means over the cells", "cells_without_a_result": 0, "barrier_standard_error_eV": 0.1, "barrier_standard_error_is": "from the 0.14 eV by which such a contact's cells usually scatter", "chemical_potentials_against_the_elements_eV": {"In": -0.36, "Ga": -0.49, "As": -0.36, "Ho": 0.0}, "cells": [{"contact_face": "(10-10)", "contact_strains_percent": [3.0, 0.2], "area_angstrom2": 103.5, "formula": "As55Ga24Ho42In24", "electron_barrier_eV": -0.41, "hole_barrier_eV": 0.92, "interface_energy_J_per_m2": -3.44, "rough_electron_barriers_at_the_semiconductors_upper_and_lower_faces_from_the_field_in_its_middle_eV": [-0.49, -0.32], "depth_of_the_deepest_atom_whose_bonding_differs_from_the_bulks_angstrom": 5.9, "k_mesh": [4, 2, 1], "largest_force_eV_per_angstrom": 0.027, "relaxation_settled": true, "thickest_mixed_layer_angstrom": 7.9, "contact_atoms": 42, "contact_atoms_over_3.6_angstrom_from_the_semiconductors": 0, "structure_from_the_learned_potential": {"lattice_angstrom": [[4.154, 8.308, 0.0], [-8.308, 8.308, 0.0], [4.449, 1.327, 37.044]], "species": ["As", "Ga", "As", "As", "Ho", "Ho", "In", "Ho", "Ho", "Ho", "Ho", "Ho", "As", "As", "Ho", "As", "In", "In", "In", "Ho", "Ho", "Ho", "Ho", "As", "Ho", "As", "In", "As", "As", "As", "As", "Ho", "In", "Ga", "Ga", "Ga", "Ga", "Ga", "Ga", "As", "As", "As", "As", "As", "As", "In", "In", "In", "In", "In", "In", "As", "As", "As", "As", "As", "As", "Ga", "Ga", "Ga", "Ga", "Ga", "Ga", "As", "As", "As", "As", "As", "As", "In", "In", "In", "In", "In", "In", "As", "As", "As", "As", "As", "As", "Ga", "Ga", "Ga", "Ga", "Ga", "Ga", "As", "As", "As", "As", "As", "As", "In", "In", "In", "In", "In", "In", "As", "As", "As", "As", "As", "As", "Ho", "Ho", "Ho", "Ga", "Ho", "Ga", "Ga", "Ho", "As", "As", "Ho", "Ho", "Ga", "Ho", "As", "As", "Ho", "As", "Ho", "Ho", "As", "Ga", "Ho", "Ho", "Ho", "Ho", "Ho", "As", "Ho", "Ho", "Ho", "Ho", "Ho", "Ho", "Ho", "Ho", "Ho", "Ho", "Ho", "Ho"], "cartesian_positions_angstrom": [[-1.92, 11.457, -15.81], [1.374, 8.408, -15.832], [-6.592, 7.222, -15.191], [-2.771, 7.377, -15.941], [-4.335, 5.29, -14.936], [-4.473, 9.7, -15.583], [-5.841, 12.833, -15.305], [-0.483, 5.954, -14.988], [0.453, 2.35, -14.148], [-5.148, 15.601, -13.806], [-0.27, 10.056, -13.805], [-3.268, 12.465, -13.456], [-2.153, 3.797, -13.803], [-8.122, 9.103, -11.818], [-5.746, 7.6, -12.458], [-4.081, 9.819, -12.848], [1.796, 4.815, -12.319], [0.098, 7.261, -12.235], [-3.858, 14.163, -10.941], [-0.646, 12.686, -11.134], [-1.106, 3.526, -11.108], [-5.763, 10.576, -10.468], [2.267, 8.244, -9.894], [-4.574, 7.97, -9.608], [-2.254, 9.119, -10.802], [0.61, 10.196, -11.051], [-2.684, 5.894, -9.513], [-3.017, 11.722, -9.717], [0.105, 2.214, -8.803], [-0.04, 6.257, -8.964], [-4.701, 14.636, -8.421], [-1.976, 14.479, -8.032], [-4.53, 2.141, -8.523], [0.346, 12.663, -7.408], [-4.197, 9.093, -7.287], [-4.009, 11.651, -7.281], [-0.113, 0.24, -7.299], [0.127, 4.202, -7.354], [-0.196, 8.106, -7.327], [-1.919, 12.464, -5.985], [-6.271, 8.315, -6.02], [2.221, 4.137, -5.99], [1.944, 8.33, -5.951], [-1.905, 4.176, -5.907], [-2.223, 8.289, -5.949], [-2.077, 10.385, -4.323], [-2.077, 14.54, -4.323], [-6.231, 10.385, -4.323], [2.077, 6.231, -4.323], [2.077, 10.385, -4.323], [-2.077, 6.231, -4.323], [0.0, 10.385, -2.726], [-4.154, 6.231, -2.726], [-4.154, 10.385, -2.726], [-4.154, 14.54, -2.726], [0.0, 2.077, -2.726], [0.0, 6.231, -2.726], [0.0, 12.462, -1.363], [-4.154, 8.308, -1.363], [-4.154, 12.462, -1.363], [0.0, 0.0, -1.363], [0.0, 4.154, -1.363], [0.0, 8.308, -1.363], [-2.077, 12.462, 0.0], [-6.231, 8.308, 0.0], [2.077, 4.154, 0.0], [2.077, 8.308, 0.0], [-2.077, 4.154, 0.0], [-2.077, 8.308, 0.0], [-2.077, 10.385, 1.597], [-2.077, 14.54, 1.597], [-6.231, 10.385, 1.597], [2.077, 6.231, 1.597], [2.077, 10.385, 1.597], [-2.077, 6.231, 1.597], [0.0, 10.385, 3.195], [-4.154, 6.231, 3.195], [-4.154, 10.385, 3.195], [-4.154, 14.54, 3.195], [0.0, 2.077, 3.195], [0.0, 6.231, 3.195], [0.0, 12.462, 4.557], [-4.154, 8.308, 4.557], [-4.154, 12.462, 4.557], [0.0, 0.0, 4.557], [0.0, 4.154, 4.557], [0.0, 8.308, 4.557], [-2.092, 12.524, 5.995], [-6.218, 8.214, 5.916], [2.094, 4.126, 5.948], [2.072, 8.261, 5.919], [-2.08, 4.187, 5.914], [-2.085, 8.307, 6.012], [-6.186, 10.287, 7.431], [-2.197, 10.461, 7.541], [2.087, 10.41, 7.386], [2.196, 6.189, 7.543], [-2.022, 6.163, 7.592], [-2.14, 14.556, 7.681], [-4.272, 10.36, 9.374], [0.006, 1.99, 9.001], [-4.217, 14.619, 9.482], [-4.117, 6.128, 9.372], [0.026, 10.226, 9.17], [0.147, 6.343, 9.406], [-2.059, 8.258, 10.054], [-5.969, 8.186, 10.639], [2.274, 8.603, 10.256], [-3.956, 3.855, 10.684], [1.478, 3.867, 10.496], [-1.307, 4.981, 11.075], [-3.52, 9.293, 12.35], [-3.228, 12.499, 11.21], [0.72, 1.555, 12.161], [2.816, 4.955, 12.883], [-3.576, 6.095, 12.518], [-0.94, 10.483, 12.988], [-2.175, 8.017, 14.241], [-1.45, 3.045, 13.107], [-6.27, 6.219, 12.891], [1.336, 8.846, 12.973], [0.262, 6.239, 13.098], [0.319, 4.001, 15.403], [-5.583, 10.669, 13.978], [3.892, 7.644, 13.52], [0.469, 11.856, 15.014], [-3.694, 11.676, 16.767], [-1.273, 1.904, 16.43], [-3.452, 8.702, 16.765], [-5.618, 13.822, 15.888], [0.229, 8.496, 15.756], [-5.961, 5.722, 15.688], [-7.781, 7.9, 16.331], [-2.051, 5.662, 15.898], [-6.441, 10.698, 17.464], [-0.125, 5.188, 18.406], [-3.755, 9.884, 19.891], [2.702, 7.338, 18.73], [-0.184, 11.62, 17.735], [-6.344, 7.745, 19.03], [2.313, 4.135, 20.536], [-0.542, 8.562, 19.105], [-2.868, 12.949, 19.306], [-0.816, 2.187, 19.846], [-3.195, 6.346, 19.762]]}, "structure_relaxed_in_r2scan": {"lattice_angstrom": [[4.154, 8.308, 0.0], [-8.308, 8.308, 0.0], [4.279, 1.354, 36.499]], "species": ["As", "Ga", "As", "As", "Ho", "Ho", "In", "Ho", "Ho", "Ho", "Ho", "Ho", "As", "As", "Ho", "As", "In", "In", "In", "Ho", "Ho", "Ho", "Ho", "As", "Ho", "As", "In", "As", "As", "As", "As", "Ho", "In", "Ga", "Ga", "Ga", "Ga", "Ga", "Ga", "As", "As", "As", "As", "As", "As", "In", "In", "In", "In", "In", "In", "As", "As", "As", "As", "As", "As", "Ga", "Ga", "Ga", "Ga", "Ga", "Ga", "As", "As", "As", "As", "As", "As", "In", "In", "In", "In", "In", "In", "As", "As", "As", "As", "As", "As", "Ga", "Ga", "Ga", "Ga", "Ga", "Ga", "As", "As", "As", "As", "As", "As", "In", "In", "In", "In", "In", "In", "As", "As", "As", "As", "As", "As", "Ho", "Ho", "Ho", "Ga", "Ho", "Ga", "Ga", "Ho", "As", "As", "Ho", "Ho", "Ga", "Ho", "As", "As", "Ho", "As", "Ho", "Ho", "As", "Ga", "Ho", "Ho", "Ho", "Ho", "Ho", "As", "Ho", "Ho", "Ho", "Ho", "Ho", "Ho", "Ho", "Ho", "Ho", "Ho", "Ho", "Ho"], "cartesian_positions_angstrom": [[-1.719, 11.33, -15.439], [1.684, 8.408, -15.837], [-6.546, 6.823, -14.973], [-2.631, 7.333, -15.561], [-4.107, 5.198, -14.724], [-4.261, 9.709, -15.579], [-5.626, 12.854, -15.024], [-0.167, 5.969, -14.815], [0.813, 2.26, -13.912], [-5.038, 15.534, -13.651], [0.321, 10.154, -13.782], [-3.057, 12.464, -13.186], [-1.718, 3.754, -13.822], [-8.121, 8.973, -11.641], [-5.748, 7.531, -12.302], [-4.654, 10.039, -12.86], [1.735, 4.9, -12.017], [-0.02, 7.401, -12.13], [-3.872, 14.19, -10.841], [-0.544, 12.646, -10.718], [-1.113, 3.204, -11.047], [-5.755, 10.551, -10.235], [2.193, 8.071, -9.642], [-4.391, 7.922, -9.623], [-2.419, 9.296, -11.253], [0.564, 9.992, -11.01], [-2.148, 6.155, -10.279], [-3.044, 11.652, -9.884], [0.057, 2.165, -8.658], [0.092, 6.152, -8.749], [-4.585, 14.539, -8.289], [-1.871, 14.606, -7.908], [-4.355, 2.087, -8.471], [0.387, 12.842, -7.706], [-4.138, 9.204, -7.358], [-4.065, 11.853, -7.31], [-0.061, 0.173, -7.199], [0.067, 4.181, -7.233], [-0.168, 8.092, -7.278], [-1.951, 12.437, -6.02], [-6.193, 8.333, -5.971], [2.17, 4.126, -5.93], [1.979, 8.322, -5.901], [-2.038, 4.183, -5.949], [-2.221, 8.307, -5.936], [-2.077, 10.385, -4.323], [-2.077, 14.54, -4.323], [-6.231, 10.385, -4.323], [2.077, 6.231, -4.323], [2.077, 10.385, -4.323], [-2.077, 6.231, -4.323], [0.0, 10.385, -2.726], [-4.154, 6.231, -2.726], [-4.154, 10.385, -2.726], [-4.154, 14.54, -2.726], [0.0, 2.077, -2.726], [0.0, 6.231, -2.726], [0.0, 12.462, -1.363], [-4.154, 8.308, -1.363], [-4.154, 12.462, -1.363], [0.0, 0.0, -1.363], [0.0, 4.154, -1.363], [0.0, 8.308, -1.363], [-2.077, 12.462, 0.0], [-6.231, 8.308, 0.0], [2.077, 4.154, 0.0], [2.077, 8.308, 0.0], [-2.077, 4.154, 0.0], [-2.077, 8.308, 0.0], [-2.077, 10.385, 1.597], [-2.077, 14.54, 1.597], [-6.231, 10.385, 1.597], [2.077, 6.231, 1.597], [2.077, 10.385, 1.597], [-2.077, 6.231, 1.597], [0.0, 10.385, 3.195], [-4.154, 6.231, 3.195], [-4.154, 10.385, 3.195], [-4.154, 14.54, 3.195], [0.0, 2.077, 3.195], [0.0, 6.231, 3.195], [0.0, 12.462, 4.557], [-4.154, 8.308, 4.557], [-4.154, 12.462, 4.557], [0.0, 0.0, 4.557], [0.0, 4.154, 4.557], [0.0, 8.308, 4.557], [-2.081, 12.523, 5.99], [-6.206, 8.218, 5.899], [2.101, 4.184, 5.931], [2.07, 8.259, 5.877], [-2.081, 4.282, 5.916], [-2.085, 8.308, 5.98], [-6.094, 10.324, 7.394], [-2.188, 10.433, 7.559], [1.986, 10.433, 7.3], [2.175, 6.238, 7.591], [-1.999, 6.245, 7.686], [-2.024, 14.564, 7.704], [-4.264, 10.313, 9.4], [-0.022, 1.961, 8.774], [-4.122, 14.639, 9.413], [-4.032, 6.147, 9.505], [0.016, 10.211, 9.125], [0.157, 6.338, 9.493], [-2.006, 8.312, 10.348], [-5.974, 8.158, 10.642], [2.331, 8.625, 10.126], [-4.032, 3.736, 10.758], [1.276, 3.791, 10.369], [-1.514, 4.998, 11.064], [-3.655, 9.285, 12.554], [-3.282, 12.524, 11.192], [0.485, 1.474, 11.983], [2.724, 4.893, 12.676], [-3.702, 6.025, 12.599], [-1.147, 10.635, 13.296], [-2.02, 7.948, 14.05], [-1.617, 3.017, 13.054], [-6.404, 6.263, 12.87], [1.076, 8.898, 12.685], [0.218, 6.183, 12.922], [0.202, 3.947, 15.223], [-5.967, 10.701, 13.828], [3.657, 7.596, 13.372], [0.423, 12.28, 14.898], [-3.804, 11.744, 16.733], [-1.561, 2.182, 16.484], [-3.547, 8.872, 16.317], [-5.708, 13.702, 15.765], [0.575, 8.262, 15.524], [-6.073, 5.942, 15.617], [-8.352, 7.924, 16.159], [-1.935, 5.843, 15.91], [-6.599, 10.529, 17.252], [-0.078, 4.943, 18.321], [-3.645, 9.764, 19.519], [2.563, 7.312, 18.57], [-0.71, 11.187, 17.234], [-6.342, 7.68, 18.719], [2.648, 4.118, 19.968], [-0.652, 8.237, 18.761], [-2.62, 12.908, 19.107], [-0.8, 2.113, 19.694], [-3.23, 6.036, 19.41]]}}, {"contact_face": "(0001)", "contact_strains_percent": [-2.3, -6.0], "area_angstrom2": 51.8, "formula": "As27Ga12Ho25In11", "electron_barrier_eV": -0.58, "hole_barrier_eV": 1.1, "interface_energy_J_per_m2": -3.25, "depth_of_the_deepest_atom_whose_bonding_differs_from_the_bulks_angstrom": 4.4, "k_mesh": [6, 4, 1], "largest_force_eV_per_angstrom": 0.097, "relaxation_settled": true, "thickest_mixed_layer_angstrom": 4.5, "contact_atoms": 25, "contact_atoms_over_3.6_angstrom_from_the_semiconductors": 5, "structure_from_the_learned_potential": {"lattice_angstrom": [[4.154, 4.154, 0.0], [-8.308, 4.154, 0.0], [2.15, -1.611, 38.155]], "species": ["Ho", "Ho", "Ho", "Ho", "Ho", "As", "In", "As", "Ho", "Ho", "Ho", "In", "Ho", "Ho", "As", "As", "As", "Ga", "Ga", "Ga", "As", "As", "As", "In", "In", "In", "As", "As", "As", "Ga", "Ga", "Ga", "As", "As", "As", "In", "In", "In", "As", "As", "As", "Ga", "Ga", "Ga", "As", "As", "As", "In", "In", "In", "As", "As", "As", "Ho", "Ho", "Ho", "Ga", "As", "Ga", "Ga", "Ho", "Ho", "Ho", "As", "As", "As", "Ho", "Ho", "Ho", "Ho", "Ho", "Ho", "Ho", "Ho", "Ho"], "cartesian_positions_angstrom": [[-1.517, 1.266, -15.236], [-3.117, 7.146, -15.354], [1.954, 2.058, -15.081], [-0.583, 4.507, -14.816], [-3.938, 3.763, -14.975], [-6.121, 4.127, -13.023], [1.932, 4.062, -12.545], [-2.038, 3.938, -12.323], [0.061, 1.814, -11.788], [-4.072, 6.042, -12.137], [-4.385, 2.193, -11.668], [-6.938, 3.358, -9.79], [-2.174, 4.076, -9.456], [2.283, 3.844, -9.342], [-4.938, 5.177, -9.508], [-0.094, 2.184, -8.836], [-4.088, 1.804, -8.8], [-4.346, 3.961, -7.402], [0.207, 0.043, -7.398], [-0.008, 4.079, -7.16], [-6.219, 4.164, -5.876], [2.16, 4.123, -5.976], [-2.184, 4.164, -5.993], [-2.077, 6.231, -4.323], [2.077, 2.077, -4.323], [-2.077, 2.077, -4.323], [0.0, 6.231, -2.726], [-4.154, 6.231, -2.726], [0.0, 2.077, -2.726], [-4.154, 4.154, -1.363], [0.0, 0.0, -1.363], [0.0, 4.154, -1.363], [-6.231, 4.154, 0.0], [2.077, 4.154, 0.0], [-2.077, 4.154, 0.0], [-2.077, 6.231, 1.597], [2.077, 2.077, 1.597], [-2.077, 2.077, 1.597], [0.0, 6.231, 3.195], [-4.154, 6.231, 3.195], [0.0, 2.077, 3.195], [-4.154, 4.154, 4.557], [0.0, 0.0, 4.557], [0.0, 4.154, 4.557], [-6.235, 4.157, 5.959], [2.08, 4.14, 5.952], [-2.072, 4.145, 5.966], [-1.873, 2.059, 7.52], [-2.234, 6.23, 7.519], [2.068, 2.077, 7.553], [-4.093, 2.067, 9.21], [-4.163, 6.235, 9.424], [0.044, 2.059, 9.459], [-6.125, 4.112, 10.367], [-2.008, 4.187, 10.386], [2.102, 4.133, 10.41], [-3.928, 2.087, 11.738], [-2.936, 6.236, 12.116], [1.573, 2.012, 12.388], [-1.249, 2.124, 12.416], [-4.002, 4.157, 13.801], [-4.061, 8.164, 13.895], [0.257, 4.269, 13.99], [-6.183, 6.04, 14.895], [-2.024, 6.105, 14.934], [-1.845, 2.129, 14.963], [-2.119, 4.162, 17.025], [0.192, 1.829, 17.076], [-4.471, 6.631, 17.037], [-5.651, 3.671, 17.025], [-2.852, 6.093, 20.009], [-3.653, 2.752, 19.978], [2.931, 4.409, 20.05], [-6.17, 5.264, 20.125], [-0.34, 3.505, 20.214]]}, "structure_relaxed_in_r2scan": {"lattice_angstrom": [[4.154, 4.154, 0.0], [-8.308, 4.154, 0.0], [2.22, -1.626, 37.886]], "species": ["Ho", "Ho", "Ho", "Ho", "Ho", "As", "In", "As", "Ho", "Ho", "Ho", "In", "Ho", "Ho", "As", "As", "As", "Ga", "Ga", "Ga", "As", "As", "As", "In", "In", "In", "As", "As", "As", "Ga", "Ga", "Ga", "As", "As", "As", "In", "In", "In", "As", "As", "As", "Ga", "Ga", "Ga", "As", "As", "As", "In", "In", "In", "As", "As", "As", "Ho", "Ho", "Ho", "Ga", "As", "Ga", "Ga", "Ho", "Ho", "Ho", "As", "As", "As", "Ho", "Ho", "Ho", "Ho", "Ho", "Ho", "Ho", "Ho", "Ho"], "cartesian_positions_angstrom": [[-1.516, 1.349, -15.063], [-3.162, 7.182, -15.2], [1.934, 2.111, -14.999], [-0.636, 4.573, -14.84], [-3.985, 3.793, -14.907], [-6.113, 4.152, -12.912], [1.894, 4.046, -12.479], [-2.041, 3.922, -12.318], [0.056, 1.768, -11.71], [-4.064, 6.035, -12.076], [-4.37, 2.168, -11.633], [-6.922, 3.355, -9.848], [-2.152, 4.144, -9.442], [2.3, 3.828, -9.323], [-4.912, 5.196, -9.506], [-0.086, 2.186, -8.84], [-4.043, 1.796, -8.785], [-4.371, 3.914, -7.424], [0.239, -0.02, -7.433], [0.012, 4.04, -7.156], [-6.213, 4.159, -5.866], [2.164, 4.125, -5.962], [-2.175, 4.164, -6.003], [-2.077, 6.231, -4.323], [2.077, 2.077, -4.323], [-2.077, 2.077, -4.323], [0.0, 6.231, -2.726], [-4.154, 6.231, -2.726], [0.0, 2.077, -2.726], [-4.154, 4.154, -1.363], [0.0, 0.0, -1.363], [0.0, 4.154, -1.363], [-6.231, 4.154, 0.0], [2.077, 4.154, 0.0], [-2.077, 4.154, 0.0], [-2.077, 6.231, 1.597], [2.077, 2.077, 1.597], [-2.077, 2.077, 1.597], [0.0, 6.231, 3.195], [-4.154, 6.231, 3.195], [0.0, 2.077, 3.195], [-4.154, 4.154, 4.557], [0.0, 0.0, 4.557], [0.0, 4.154, 4.557], [-6.236, 4.154, 5.953], [2.082, 4.143, 5.935], [-2.076, 4.153, 5.952], [-1.873, 2.064, 7.542], [-2.213, 6.228, 7.569], [2.076, 2.079, 7.574], [-4.084, 2.053, 9.217], [-4.171, 6.234, 9.471], [0.047, 2.045, 9.466], [-6.115, 4.102, 10.406], [-1.989, 4.177, 10.413], [2.063, 4.137, 10.4], [-3.911, 2.098, 11.752], [-2.822, 6.198, 12.211], [1.632, 2.023, 12.376], [-1.225, 2.116, 12.384], [-4.032, 4.174, 13.805], [-4.056, 8.181, 13.898], [0.262, 4.262, 13.92], [-6.168, 6.042, 14.874], [-1.999, 6.131, 14.868], [-1.822, 2.143, 14.909], [-2.155, 4.157, 16.949], [0.193, 1.83, 17.025], [-4.477, 6.592, 17.026], [-5.7, 3.678, 17.008], [-2.828, 6.077, 19.952], [-3.664, 2.762, 19.905], [2.961, 4.403, 20.03], [-6.21, 5.273, 20.018], [-0.368, 3.546, 20.09]]}}], "notes_on_the_results": {"notes": ["in cells 1 and 2 the two interfaces together are rich in the semiconductor's anions, as the search could choose among a face's endings and add atoms; a real contact with fewer to draw on could have another barrier", "in cell 1 none of the contact's atoms is clear of the semiconductor's, so the Fermi level is the reacted layer's, which needn't be a metal", "at electron barriers under 0.17 eV the Fermi level is inside r²SCAN's own conduction band, whose electrons may hold the barrier up", "in all of its cells the two crystals have mixed, so the interface isn't abrupt: the barrier there is that of the mixed layer found, and not of the contact's own crystal and face, and the interface energy includes the heat of that reaction, as far as this thin cell and short search let it go", "the search could add or remove atoms at the chemical potentials given, as if from a reservoir, and the interface energy includes what that gained; had the two crystals been their only source, with pure elements left over or the alloy's proportions shifted, the same cells would give −3.14 J/m², or less if those elements reacted in turn", "in cell 1 the thin contact has sheared, changed its structure or lost its order, as most atoms in its middle have left its crystal's sites, and the interface energy includes what that gained", "along (001) this ordered alloy is a stack of pure planes, and the search tried only three of each face's four endings, so which parent compound's layer meets the contact, and a surplus of up to a plane, may come from that limit or from only a slight preference", "the calculated gap is 0.2 to 0.4 eV narrower than the measured one"]}, "run_times": ["structure search with the learned potential PET-MAD, 3 runs (75 to 145 atoms): 506 to 602 s each on 16 vCPUs (AMD EPYC, Intel Xeon).", "r²SCAN relaxation in our DFT code, 2 runs (75 to 145 atoms): 62 to 559 s each on 16 vCPUs (AMD EPYC).", "r²SCAN single point in our DFT code (145 atoms): 265 s on 60 vCPUs (AMD EPYC).", "r²SCAN single point in our DFT code (75 atoms): 123 s on 16 vCPUs (AMD EPYC)."]}